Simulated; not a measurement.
{"formula": "FeCo3Sb12", "space_group": "R-3", "property": "magnetic ground state among collinear orders", "method": {"name": "r²SCAN", "program": "dft", "known_error": "On metals of V to Ni other than oxides and halides in our tests, it told rightly whether a magnet has a net moment or is an antiferromagnet in 82 of 96, made strong magnets' net moments 14% too large on average, and gave moments to 13 of 22 that have no magnetic order. Its competing phases and elements may have used any of our builds. Put on one zero, their energies agreed within 0.13 meV per atom in nine of ten, but about one magnetic run in fifty ended in another state."}, "notes": ["The moments are spins alone, and a site's is that within a sphere whose radius is about 0.4 of its atom's shortest bond.", "The values with spin–orbit coupling rest on a further run, with no atom moved and the spins started along c. All the others leave it out.", "r²SCAN puts the magnetic metals Cr, Fe and Co too low in energy beside many of their compounds, so one that has been made can seem unstable, most of all where that element is among its competing phases.", "Plain r²SCAN's moments in the antiferromagnetic metals that we tested were about right where the measured ones are large, but 1 to 2 μB too high where those are about 2 μB or less. Plain r²SCAN also gives moments, small or large, to many metals that have no magnetic order."], "caution": "Some of these results are doubtful; see the notes after them.", "values": {"magnetic_order": "antiferromagnetic", "kind_of_order_is_decided_in_this_method": false, "net_moment_μB_per_formula_unit": 0.0, "site_moments_μB": {"Fe": [1.45, -1.45], "Co": [0.07, -0.07]}, "with_spin_orbit": {"sizes_of_spin_moments_μB": {"Fe": 1.45}}, "without_it_on_the_same_k_points": {"sizes_of_spin_moments_μB": {"Fe": 1.45}}, "list_of_orders": [{"order": "the ground state's order (spins opposed in all of the Fe–Fe pairs at 7.82 Å and all at 7.89 Å)", "energy_meV_per_magnetic_atom": -0.7}, {"order": "parallel spins", "energy_meV_per_magnetic_atom": 0}, {"order": "spins opposed in none of the Fe–Fe pairs at 7.82 Å and 2/3 at 7.89 Å", "energy_meV_per_magnetic_atom": 0.5}, {"order": "spins opposed in all of the Fe–Fe pairs at 7.82 Å and 1/3 at 7.89 Å", "energy_meV_per_magnetic_atom": 1.1}]}, "structure": {"cell": {"a": 12.892, "c": 7.819}, "sites": [["Fe", "3a", 0, 0, 0], ["Co", "9e", 0.5, 0, 0], ["Sb", "18f", 0.0057, 0.1726, 0.8296], ["Sb", "18f", 0.0592, 0.6088, 0.2837]], "relaxed_in": "r²SCAN", "starting_structure": "a guess, made by putting other elements into another crystal's structure, and relaxing or resizing it with learned potentials"}, "ground_state": {"method": "r²SCAN", "program": "dft", "energy_above_hull_meV_per_atom": 13}, "notes_on_the_results": {"notes": ["By their coarse meshes of k-points, the list's energies can be several meV off.", "The magnetic order is undecided, since the lowest states are too close to rank with confidence. One of them has a net moment of 1.0 μB per formula unit, and the values are for another. Spins are opposed in all of the Fe–Fe pairs at 7.82 Å and in all at 7.89 Å. The spins form alternating (001) layers, 2.6 Å apart. With its spins parallel, the net moment is 0.99 μB per formula unit, which counts the spin outside the spheres too.", "This is the lowest state found from nine collinear starts. The list's distances and energies, per Fe, are from rougher runs with fewer k-points, on the structure relaxed from parallel spins. With the full k-points, and relaxed only where that promised a gain, this state lies 2.9 meV per Fe below parallel spins. Relaxing this order promised next to no gain, so its structure is the one to which the parallel start relaxed. The list leaves out the state without moments, which lies at +408.", "The ground state's bands, in r²SCAN, touch or overlap only slightly, and that functional can close a real gap."]}}